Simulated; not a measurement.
{"formula": "VIrB3", "space_group": "Cmcm", "property": "relaxed structure and formation energy", "method": {"name": "r²SCAN", "program": "dft", "known_error": "On alloys and other crystals with few anions or none in our tests, it missed measured formation enthalpies by 0.05 eV per atom and volumes by 1.5% on average. Its competing phases and elements may have used any of our builds. Put on one zero, their energies agreed within 0.13 meV per atom in nine of ten, but about one magnetic run in fifty ended in another state."}, "notes": ["A learned potential took the relaxation's first steps, and DFT finished it. No distortion of lower symmetry was looked for, except any that an order of spins or orbitals brings, so the crystal may be unstable against one.", "The values with spin–orbit coupling rest on a further run, with no atom moved. All the others leave it out.", "The hull is built from a list of measured and predicted phases of these elements, in the same method. Most of those were relaxed by a learned potential and then loosely by DFT, which in a few left the potential's cell as it was.", "In our tests the cohesive energies of 22 transition metals missed by 0.4 eV per atom on average, and a compound carries its elements' errors in proportion.", "The states at the Fermi level are averaged over about 0.1 eV.", "A label such as B1 counts that element's sites, in the structure's order.", "The formation energy is relative to bcc V, fcc Ir and α-rhombohedral B.", "Our list of phases has no other structure of this formula, so none was compared."], "values": {"formation_energy_eV_per_atom": -0.467, "energy_above_hull_meV_per_atom": 102, "cohesive_energy_eV_per_atom": 6.54, "band_gap_eV": 0.0, "states_at_fermi_level_per_eV_per_atom": 0.31, "unenhanced_sommerfeld_coefficient_mJ_per_K2_per_mol_of_atoms": 0.74, "density_g_per_cm3": 10.38, "volume_Å3_per_atom": 8.82, "magnetic_order": "none", "formation_energy_with_spin_orbit_eV_per_atom": -0.457, "band_gap_with_spin_orbit_eV": 0.0, "states_at_fermi_level_with_spin_orbit_per_eV_per_atom": 0.32, "dimensions_of_bonding": 3, "is_polar": false, "nearest_neighbours_Å": {"B–B": 1.72, "Ir–B": 2.15, "V–B": 2.32}, "neighbours": {"V": "12 B at 2.32 to 2.44 Å, 2 Ir at 2.79 Å and 6 V (2 at 2.98, 2 at 3.09 and 2 at 3.18 Å)", "Ir": "7 B (2 at 2.15 and 5 at 2.26 Å), 2 V at 2.79 Å and 8 Ir (4 at 2.85, 2 at 3.09 and 2 at 3.18 Å)", "B1": "3 B (1 at 1.72 and 2 at 1.83 Å), 2 Ir at 2.15 Å and 4 V at 2.38 Å", "B2": "3 B (1 at 1.72 and 2 at 1.76 Å) and 6 V (2 at 2.32 and 4 at 2.37 Å)", "B3": "2 B at 1.83 Å (115° apart), 5 Ir at 2.26 Å and 2 V at 2.44 Å"}, "lowest_mixture_of_other_formulas": [{"formula": "VB2", "space_group": "P6/mmm", "share_of_atoms": 0.6, "formation_energy_eV_per_atom": -0.774, "structure_is_from": "the Materials Project"}, {"formula": "IrB", "space_group": "Cmcm", "share_of_atoms": 0.4, "formation_energy_eV_per_atom": -0.26, "structure_is_by_analogy": true}], "energy_above_that_mixture_meV_per_atom": 102}, "structure": {"cell": {"a": 3.179, "b": 17.961, "c": 3.088}, "sites": [["V", "4c", 0, 0.071, 0.25], ["Ir", "4c", 0, 0.7998, 0.25], ["B", "4c", 0, 0.3807, 0.25], ["B", "4c", 0, 0.4766, 0.25], ["B", "4c", 0, 0.6742, 0.25]], "relaxed_in": "r²SCAN", "before_relaxation": {"source": "a guess, made by putting other elements into another crystal's structure, and relaxing or resizing it with learned potentials", "space_group": "Cmcm", "cell": {"a": 3.173, "b": 17.975, "c": 3.095}, "sites": [["V", "4c", 0, 0.0715, 0.25], ["Ir", "4c", 0, 0.7992, 0.25], ["B", "4c", 0, 0.3814, 0.25], ["B", "4c", 0, 0.4767, 0.25], ["B", "4c", 0, 0.6731, 0.25]]}}, "notes_on_the_results": {"notes": ["The relaxed crystal is itself among the listed phases, one built by analogy with a form of VCoB₃.", "No lower state came from starting with parallel or opposed spins. The first, coarse run had moments, which died in the relaxation."]}, "run_times": {"relaxation_and_ground_state": ["The learned potential PET-OMat, first guess at the structure, which DFT may not use (10 atoms): 10 s on 4 vCPUs (AMD EPYC).", "r²SCAN single point, 8 runs (10 atoms): from 6 s (336 k-points, light settings) to 14 s (336 k-points, spin-polarised, light settings) on 4 vCPUs, summing to 79 s.", "r²SCAN single point, 4 runs (20 atoms, spin-polarised, light settings): from 10 s (168 k-points) to 47 s (240 k-points) on 16 vCPUs, summing to 80 s.", "r²SCAN relaxation, 2 runs (10 atoms, 480 k-points, spin-polarised, 5 steps): 14 to 21 s each on 16 vCPUs (Intel Xeon).", "r²SCAN single point with band energies (10 atoms, 528 k-points, bands at 418 k-points): 9 s on 16 vCPUs (Intel Xeon).", "r²SCAN single point with density of states (10 atoms, 196 k-points, 1,568-point k-mesh for the density of states): 10 s on 16 vCPUs (Intel Xeon).", "r²SCAN+SOC single point with density of states (10 atoms, 196 k-points, 1,568-point k-mesh for the density of states): 30 s on 16 vCPUs (Intel Xeon).", "Together these used 50 vCPU-minutes."]}}